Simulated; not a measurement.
{"material": "amorphous Nb₂O₅", "defect": "interstitial O", "method": "These results are calculated by density functional theory, in the hybrid HSE06 unless a key names another functional. The film is modelled by 6 periodic cells, with no surface, which were chosen from 8 for a low energy and a wide gap. First the learned potential PET-MAD-S 1.6 quenched them from the melt at about 60 K/ps, with springs to keep hot anions from pairing. r²SCAN then aged each by keeping whichever of over 100 local disturbances lowered it, and r²SCAN+rVV10 relaxed it to zero stress. Plain r²SCAN then relaxed its atoms once more. Each site is a random hollow of a cell. The film only relaxes about the defect, and isn't melted or annealed with it. The search can move the defect by a bond or more, and to another place at each charge. Our plane-wave PAW DFT code relaxed each charge at fixed volume and spin, first in r²SCAN (500 eV) from distorted starts and from the neighbouring charges' structures, and then in HSE06 (450 eV) from the best of those, at Γ. Spin–orbit coupling and zero-point motion are left out. Charged cells have Kumagai and Oba's correction, and vertical levels that of Gake et al., both in our own code, with the film's dielectric constants from perturbation theory in r²SCAN, at Γ in one to three of its cells.", "known_error": "In our tests, mostly on vacancies, H and main-group guests in oxides and nitrides, a site's thermodynamic level in HSE06 moved by 0.05 eV in VASP at the same structures (root mean square), by 0.2 in a cell four times as large, and by 0.2 with 60% more starts, which moved a mean of six sites by 0.1. Most hardly moved, and a few by 1 eV or more. Those starts moved HSE06's vertical levels by 0.4 eV, and formation energies in both HSE06 and r²SCAN by 0.2, apart from two sites in Si₃N₄. Where we compared them, HSE06's gaps of such cells lay from about 1.5 eV under measured ones (SiO₂ and AlN) to about 1 over (Nb₂O₅), so whether a level near an edge is in a real film's gap isn't settled.", "check_against_measurements": "In HSE06, eleven vertical levels in amorphous oxides were 0.9 eV from measured absorption, photoemission and detrapping energies (root mean square), which misses our bar of 0.6, though an absorption also has the attraction that these leave out. The error in a change was 1.2 eV, against 2.1 for predicting none. HSE06's thermodynamic levels in two silicate glasses failed against redox potentials in melts: under 80% of pairs were in order, and changes were worse than predicting none. A melt compensates each charge and these cells don't, and the errors follow the defect's charge, by about 1 eV for each unit.", "warnings": ["Some of these results are doubtful; see the notes after them."], "definitions": "A level is the Fermi level at which two relaxed charges are equal in energy, whatever barrier lies between them. A vertical level keeps the atoms of its first charge, and has no attraction between electron and hole. Each method's edges are its own highest filled and lowest empty levels of the same cell with nothing added. They can be tail states, and they and the film's own traps can lie on the miscoordinated atoms that a fast quench leaves. U is the level at which a charge gains an electron less that at which it loses one. It is given only at sites where every carrier is on or beside the defect, so its mean needn't be the difference of the mean levels. A carrier counts as spread if under about half of it lies in a sphere of 15 atoms' volume. So small a cell can't hold a shallow, hydrogen-like state. A state with no unpaired electron is spin-restricted. Each method has its own state of each charge, which is the lowest that it found, except that one with a spread carrier has to be 0.7 eV lower to count, and one with a carrier trapped elsewhere 0.5 eV. Charges that weren't tried can be lower, as the film itself can trap further carriers. A bond is any contact within 0.45 Å of the covalent radii's sum that no third atom bridges at over 80°. Formation energies have the Fermi level at the method's own valence edge, and exchange atoms with O₂ molecules. They leave out what the glass itself gained, where undoing the defect shows a gain. An atom's spin or share is that in its Voronoi cell.", "charges_tried": ["+1", "0", "−1", "−2"], "site": "5 of 6", "place_angstrom": [8.92, 7.89, 8.74], "the_host_cells_atoms_by_number_of_bonds_in_r2scan": {"Nb": {"4": 1, "5": 11, "6": 17, "7": 1}, "O": {"1": 2, "2": 53, "3": 20}}, "structure_before_relaxing_made_from_the_r2scan_host": {"lattice_angstrom": [[11.765, 0.346, 0.463], [0.338, 11.772, 0.193], [0.458, 0.195, 11.737]], "positions_angstrom": {"Nb1": [0.79, 10.2, 6.24], "Nb2": [12.47, 1.19, 11.89], "Nb3": [1.49, 6.69, 4.78], "Nb4": [5.29, 5.58, -1.07], "Nb5": [4.36, 4.09, 1.73], "Nb6": [7.55, 4.98, 6.65], "Nb7": [2.2, 2.2, 2.09], "Nb8": [11.24, 4.15, 4.34], "Nb9": [8.35, 6.76, 0.3], "Nb10": [4.8, 3.25, 8.21], "Nb11": [9.08, 1.04, 11.5], "Nb12": [4.01, 11.77, 6.88], "Nb13": [5.08, 6.5, 4.51], "Nb14": [8.34, 4.84, 3.07], "Nb15": [8.82, 11.55, 6.56], "Nb16": [6.08, 11.18, 3.95], "Nb17": [5.52, 1.91, 11.16], "Nb18": [8.27, 1.8, 3.25], "Nb19": [3.33, 7.57, 1.54], "Nb20": [2.2, 5.88, 8.24], "Nb21": [0.61, 7.03, 11.44], "Nb22": [7.99, 2.19, 8.16], "Nb23": [2.38, 4.13, 10.76], "Nb24": [0.87, 10.51, 2.73], "Nb25": [4.65, 8.54, 8.69], "Nb26": [7.08, 8.17, 2.81], "Nb27": [10.36, 7.91, 3.52], "Nb28": [7.58, 8.54, 6.24], "Nb29": [1.49, 10.06, 9.87], "Nb30": [3.66, 10.77, 0.98], "O31": [5.0, 7.68, 2.79], "O32": [10.03, 5.67, 3.71], "O33": [2.4, 11.08, 11.59], "O34": [6.15, 8.44, 7.46], "O35": [8.79, 1.87, 9.79], "O36": [7.27, 10.56, 5.39], "O37": [6.18, 8.22, 4.78], "O38": [1.01, 4.97, 4.19], "O39": [5.41, 7.64, 10.11], "O40": [1.24, 6.86, 9.46], "O41": [8.56, 4.01, 7.96], "O42": [12.62, 10.05, 8.58], "O43": [7.14, 1.39, 11.82], "O44": [10.91, 3.61, 5.91], "O45": [2.01, 7.26, 0.27], "O46": [4.13, 2.13, 1.07], "O47": [5.83, 4.9, 9.09], "O48": [11.71, 11.99, 1.97], "O49": [2.35, 9.48, 2.19], "O50": [8.15, 4.3, 5.12], "O51": [5.01, 11.99, 11.35], "O52": [-0.39, 7.15, 4.54], "O53": [7.17, 3.37, 2.74], "O54": [10.77, 10.81, 6.53], "O55": [2.12, 0.3, 1.94], "O56": [8.61, 5.14, 1.19], "O57": [8.76, 0.69, 4.69], "O58": [9.37, 1.28, 7.24], "O59": [3.56, 5.47, 10.35], "O60": [3.63, 4.52, 7.63], "O61": [12.64, 12.24, 10.32], "O62": [10.8, 1.99, 11.67], "O63": [3.57, 7.28, 7.94], "O64": [3.97, 2.9, 10.03], "O65": [6.37, 3.26, 7.07], "O66": [7.06, 0.58, 7.3], "O67": [2.55, 4.09, 1.18], "O68": [3.44, 6.8, 5.23], "O69": [3.22, 9.37, 9.68], "O70": [2.2, 11.53, 6.79], "O71": [5.84, 5.68, 6.0], "O72": [1.29, 6.07, 6.66], "O73": [4.59, 11.41, 5.15], "O74": [4.83, 11.02, 2.43], "O75": [0.92, 5.17, 11.52], "O76": [8.89, 7.62, 2.11], "O77": [12.29, 9.37, 11.46], "O78": [0.57, 2.5, 2.91], "O79": [7.6, 6.19, 10.76], "O80": [6.26, 2.19, 9.37], "O81": [4.62, 9.24, 12.29], "O82": [9.64, 3.17, 3.31], "O83": [1.54, 4.19, 9.13], "O84": [4.03, 1.69, 7.37], "O85": [4.74, 5.02, 3.33], "O86": [11.38, 7.35, 1.97], "O87": [6.39, 1.06, 3.55], "O88": [2.25, 7.05, 3.0], "O89": [1.86, 2.34, 11.74], "O90": [3.43, 2.86, 3.23], "O91": [4.37, 5.96, 0.87], "O92": [8.67, 0.84, 1.8], "O93": [1.03, 11.16, 4.41], "O94": [6.87, 7.86, 0.9], "O95": [7.15, 10.0, 2.79], "O96": [8.67, 8.35, 4.41], "O97": [5.46, 3.9, 0.05], "O98": [7.09, 6.17, 3.48], "O99": [10.44, 7.38, 11.3], "O100": [9.7, 11.16, 11.33], "O101": [4.34, -1.3, 7.75], "O102": [11.19, 9.64, 3.36], "O103": [1.41, 8.65, 5.49], "O104": [8.65, 9.69, 7.24], "O105": [8.22, 6.78, 6.69], "O106": [8.92, 7.89, 8.74]}}, "gap_in_hse06_ev": 4.34, "gap_in_r2scan_ev": 3.25, "levels": [{"charges": "+1/0", "above_valence_edge_in_hse06_ev": 2.01, "below_conduction_edge_in_hse06_ev": 2.33, "above_valence_edge_in_r2scan_ev": 1.21}, {"charges": "0/−1", "above_valence_edge_in_hse06_ev": 2.79, "below_conduction_edge_in_hse06_ev": 1.55, "above_valence_edge_in_r2scan_ev": 1.69}, {"charges": "−1/−2", "above_valence_edge_in_hse06_ev": 1.53, "below_conduction_edge_in_hse06_ev": 2.8, "above_valence_edge_in_r2scan_ev": 0.83}, {"charges": "0/−2", "above_valence_edge_in_hse06_ev": 2.16, "below_conduction_edge_in_hse06_ev": 2.18, "above_valence_edge_in_r2scan_ev": 1.26}], "vertical_levels": [{"from_charge": "+1", "to_charge": "0", "above_valence_edge_in_hse06_ev": 4.36, "below_conduction_edge_in_hse06_ev": -0.02, "notes_on_hse06": ["Here it lies within the conduction band."]}, {"from_charge": "0", "to_charge": "+1", "above_valence_edge_in_hse06_ev": 0.06, "below_conduction_edge_in_hse06_ev": 4.28}, {"from_charge": "−1", "to_charge": "−2", "above_valence_edge_in_hse06_ev": 3.48, "below_conduction_edge_in_hse06_ev": 0.86}], "u_by_charge_in_hse06_ev": {"0": 0.78, "−1": -1.25}, "states_in_hse06": [{"charge": "+1", "unpaired_electrons": 1, "carriers": "on or beside the defect", "lowest_of_the_charges_tried_at_fermi_levels": "below 2.01 eV", "formation_energy_in_hse06_ev": -1.26, "formation_energy_in_r2scan_ev": -0.61, "correction_included_in_hse06_ev": 0.06, "bonds_of_the_added_O": "O at 1.30, Nb at 2.13 Å", "O_atoms_that_moved_over_1.2_angstrom_and_may_have_moved_the_defect": 1, "new_bonds_between_anions": ["O54–O106 at 1.30 Å"], "atoms_with_most_spin": [{"atom": "O106", "spin": 0.51}, {"atom": "O54", "spin": 0.49, "from_the_added_atom_angstrom": 1.3, "bonds": "O at 1.30, Nb at 2.20, Nb at 2.62 Å"}], "unpaired_electrons_tried_in_either_method": [1, 3], "starts": {"HSE06": 1, "r²SCAN": 27}, "largest_force_ev_per_angstrom": 0.021, "relaxed_positions_of_atoms_that_moved_over_0.15_angstrom": {"Nb1": [1.13, 10.23, 6.17], "Nb6": [7.6, 5.14, 6.62], "Nb9": [8.36, 6.54, 0.28], "Nb11": [9.07, 1.36, 11.65], "Nb12": [4.45, 11.76, 6.91], "Nb14": [8.49, 5.0, 3.06], "Nb15": [8.21, 11.7, 6.6], "Nb16": [6.08, 11.15, 3.73], "Nb18": [8.23, 1.95, 3.35], "Nb22": [7.97, 2.7, 8.55], "O32": [10.18, 5.7, 3.85], "O35": [8.81, 2.61, 10.16], "O36": [7.38, 10.5, 5.15], "O41": [8.65, 4.37, 8.03], "O42": [12.67, 10.21, 8.52], "O44": [11.0, 3.46, 5.97], "O48": [11.68, 11.88, 1.86], "O50": [8.29, 4.46, 5.16], "O52": [-0.23, 7.26, 4.51], "O53": [7.22, 3.5, 2.92], "O54": [10.76, 11.12, 6.7], "O56": [8.62, 4.89, 1.15], "O57": [8.56, 0.99, 4.93], "O58": [8.63, 1.23, 7.67], "O62": [10.89, 2.15, 11.75], "O65": [6.47, 3.42, 7.22], "O66": [6.2, 0.41, 6.76], "O70": [2.62, 11.36, 6.61], "O73": [4.82, 11.24, 5.14], "O76": [8.85, 7.1, 2.24], "O87": [6.4, 1.02, 3.36], "O92": [8.71, 1.02, 1.89], "O94": [7.02, 7.76, 0.89], "O95": [7.1, 9.86, 2.66], "O100": [9.67, 11.59, 11.2], "O101": [4.43, -1.26, 7.97], "O103": [1.75, 8.7, 5.53], "O104": [8.42, 9.94, 7.28], "O105": [8.24, 6.95, 6.63], "O106": [10.9, 9.87, 6.37]}}, {"charge": "0", "unpaired_electrons": 0, "carriers": "on or beside the defect", "lowest_of_the_charges_tried_at_fermi_levels": "above 2.01 eV and below 2.16 eV", "formation_energy_in_hse06_ev": 0.76, "formation_energy_in_r2scan_ev": 0.59, "bonds_of_the_added_O": "O at 1.43, Nb at 1.92 Å", "O_atoms_that_moved_over_1.2_angstrom_and_may_have_moved_the_defect": 1, "new_bonds_between_anions": ["O94–O106 at 1.43 Å"], "other_minima": [{"uncorrected_energy_over_this_in_hse06_ev": 0.28, "unpaired_electrons": 0}, {"uncorrected_energy_over_this_in_hse06_ev": 0.46, "unpaired_electrons": 0}], "unpaired_electrons_tried_in_either_method": [0, 2], "starts": {"HSE06": 3, "r²SCAN": 31}, "largest_force_ev_per_angstrom": 0.026, "relaxed_positions_of_atoms_that_moved_over_0.15_angstrom": {"Nb9": [8.41, 6.88, 0.15], "O42": [12.76, 10.12, 8.57], "O70": [2.16, 11.63, 6.66], "O76": [8.78, 7.71, 2.05], "O94": [6.59, 7.83, 0.95], "O99": [10.53, 7.24, 11.19], "O101": [4.18, -1.34, 7.68], "O106": [7.9, 8.73, 11.78]}}, {"charge": "−1", "unpaired_electrons": 1, "carriers": "on or beside the defect", "formation_energy_in_hse06_ev": 3.54, "formation_energy_in_r2scan_ev": 2.29, "correction_included_in_hse06_ev": -0.02, "bonds_of_the_added_O": "Nb at 1.69 Å", "O_atoms_that_moved_over_1.2_angstrom_and_may_have_moved_the_defect": 2, "atoms_with_most_spin": [{"atom": "O61", "spin": 0.52, "from_the_added_atom_angstrom": 5.3, "bonds": "Nb at 2.01, Nb at 2.04 Å"}, {"atom": "O33", "spin": 0.49, "from_the_added_atom_angstrom": 5.5, "bonds": "Nb at 2.07, Nb at 2.20, Nb at 2.39 Å"}], "unpaired_electrons_tried_in_either_method": [1], "starts": {"HSE06": 1, "r²SCAN": 29}, "largest_force_ev_per_angstrom": 0.039, "relaxed_positions_of_atoms_that_moved_over_0.15_angstrom": {"Nb2": [12.1, 1.43, 11.79], "Nb11": [8.99, 0.43, 11.36], "Nb18": [8.43, 1.7, 3.08], "Nb24": [0.79, 10.69, 2.6], "Nb27": [10.39, 8.07, 3.41], "Nb29": [1.49, 10.2, 9.95], "O35": [8.78, 1.33, 9.66], "O41": [8.51, 3.89, 8.06], "O42": [12.53, 10.47, 8.66], "O48": [11.77, 12.45, 2.11], "O49": [2.23, 9.58, 2.06], "O52": [-0.3, 7.32, 4.39], "O53": [7.32, 3.27, 2.78], "O57": [8.82, 0.58, 4.52], "O58": [9.3, 1.35, 7.01], "O61": [13.49, 12.55, 10.37], "O62": [10.97, 2.68, 11.47], "O70": [2.2, 11.62, 6.57], "O73": [4.7, 11.56, 5.15], "O87": [6.53, 0.99, 3.37], "O92": [8.76, 0.79, 1.57], "O93": [0.94, 11.05, 4.34], "O94": [6.82, 7.73, 1.02], "O100": [11.23, 11.78, 11.38], "O101": [4.2, -1.33, 7.67], "O102": [11.07, 9.81, 3.11], "O103": [1.4, 8.67, 5.73], "O105": [8.17, 6.72, 6.84], "O106": [8.66, 10.65, 11.41]}}, {"charge": "−2", "unpaired_electrons": 0, "lowest_of_the_charges_tried_at_fermi_levels": "above 2.16 eV", "formation_energy_in_hse06_ev": 5.08, "formation_energy_in_r2scan_ev": 3.12, "correction_included_in_hse06_ev": 0.0, "bonds_of_the_added_O": "Nb at 1.69 Å", "O_atoms_that_moved_over_1.2_angstrom_and_may_have_moved_the_defect": 2, "unpaired_electrons_tried_in_either_method": [0, 2], "starts": {"HSE06": 2, "r²SCAN": 19}, "largest_force_ev_per_angstrom": 0.024, "relaxed_positions_of_atoms_that_moved_over_0.15_angstrom": {"Nb2": [12.17, 1.41, 11.75], "Nb11": [9.08, 0.46, 11.33], "Nb15": [8.73, 11.47, 6.43], "Nb18": [8.4, 1.66, 3.05], "Nb24": [0.89, 10.62, 2.53], "Nb27": [10.39, 8.06, 3.4], "Nb29": [1.43, 10.32, 9.89], "O33": [2.32, 10.97, 11.88], "O35": [8.85, 1.36, 9.61], "O42": [12.54, 10.4, 8.62], "O43": [7.24, 1.47, 11.73], "O48": [11.83, 12.4, 2.07], "O52": [-0.31, 7.28, 4.38], "O53": [7.31, 3.26, 2.78], "O55": [2.26, 0.3, 2.05], "O57": [8.76, 0.56, 4.49], "O58": [9.22, 1.39, 6.92], "O61": [13.36, 12.55, 10.27], "O62": [10.92, 2.56, 11.48], "O66": [7.08, 0.43, 7.32], "O69": [3.1, 9.51, 9.63], "O70": [2.18, 11.6, 6.53], "O73": [4.75, 11.63, 5.17], "O87": [6.5, 0.96, 3.24], "O92": [8.79, 0.74, 1.56], "O93": [0.92, 11.03, 4.27], "O94": [6.83, 7.72, 1.02], "O100": [11.29, 11.69, 11.37], "O101": [4.21, -1.29, 7.65], "O102": [11.13, 9.77, 3.07], "O103": [1.37, 8.66, 5.68], "O105": [8.12, 6.74, 6.82], "O106": [8.69, 10.72, 11.36]}}], "notes_on_the_results": {"warnings": ["A later check found that this learned potential's quench tends to leave Nb₂O₅ too open. We haven't tested how that affects the defects."]}}